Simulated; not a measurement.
{"material": "amorphous Nb₂O₅", "defect": "Al in place of Nb", "method": "These results are calculated by density functional theory, in the hybrid HSE06 unless a key names another functional. The film is modelled by 6 periodic cells, with no surface, which were chosen from 8 for a low energy and a wide gap. First the learned potential PET-MAD-S 1.6 quenched them from the melt at about 60 K/ps, with springs to keep hot anions from pairing. r²SCAN then aged each by keeping whichever of over 100 local disturbances lowered it, and r²SCAN+rVV10 relaxed it to zero stress. Plain r²SCAN then relaxed its atoms once more. Each site is a random Nb atom of a cell. The film only relaxes about the defect, and isn't melted or annealed with it, so an impurity that was there during growth may be bonded otherwise. Our plane-wave PAW DFT code relaxed each charge at fixed volume and spin, first in r²SCAN (500 eV) from distorted starts and from the neighbouring charges' structures, and then in HSE06 (450 eV) from the best of those, at Γ. Spin–orbit coupling and zero-point motion are left out. Charged cells have Kumagai and Oba's correction, and vertical levels that of Gake et al., both in our own code, with the film's dielectric constants from perturbation theory in r²SCAN, at Γ in one to three of its cells.", "known_error": "In our tests, mostly on vacancies, H and main-group guests in oxides and nitrides, a site's thermodynamic level in HSE06 moved by 0.05 eV in VASP at the same structures (root mean square), by 0.2 in a cell four times as large, and by 0.2 with 60% more starts, which moved a mean of six sites by 0.1. Most hardly moved, and a few by 1 eV or more. Those starts moved HSE06's vertical levels by 0.4 eV, and formation energies in both HSE06 and r²SCAN by 0.2, apart from two sites in Si₃N₄. Where we compared them, HSE06's gaps of such cells lay from about 1.5 eV under measured ones (SiO₂ and AlN) to about 1 over (Nb₂O₅), so whether a level near an edge is in a real film's gap isn't settled.", "check_against_measurements": "In HSE06, eleven vertical levels in amorphous oxides were 0.9 eV from measured absorption, photoemission and detrapping energies (root mean square), which misses our bar of 0.6, though an absorption also has the attraction that these leave out. The error in a change was 1.2 eV, against 2.1 for predicting none. HSE06's thermodynamic levels in two silicate glasses failed against redox potentials in melts: under 80% of pairs were in order, and changes were worse than predicting none. A melt compensates each charge and these cells don't, and the errors follow the defect's charge, by about 1 eV for each unit.", "warnings": ["Some of these results are doubtful; see the notes after them."], "definitions": "A level is the Fermi level at which two relaxed charges are equal in energy, whatever barrier lies between them. A vertical level keeps the atoms of its first charge, and has no attraction between electron and hole. Each method's edges are its own highest filled and lowest empty levels of the same cell with nothing added. They can be tail states, and they and the film's own traps can lie on the miscoordinated atoms that a fast quench leaves. U is the level at which a charge gains an electron less that at which it loses one. It is given only at sites where every carrier is on or beside the defect, and the spin on the Al changes in both steps with no bond between anions made or broken, so its mean needn't be the difference of the mean levels. A carrier counts as spread if under about half of it lies in a sphere of 15 atoms' volume. So small a cell can't hold a shallow, hydrogen-like state. A state with no unpaired electron is spin-restricted. Each method has its own state of each charge, which is the lowest that it found, except that one with a spread carrier has to be 0.7 eV lower to count, and one with a carrier trapped elsewhere 0.5 eV. Charges that weren't tried can be lower, as the film itself can trap further carriers. A bond is any contact within 0.45 Å of the covalent radii's sum that no third atom bridges at over 80°. Formation energies have the Fermi level at the method's own valence edge, and exchange atoms with fcc Al and bcc Nb. They leave out what the glass itself gained, where undoing the defect shows a gain. If the Al held all the change, its formal valence would be the charge plus 5. An atom's spin or share is that in its Voronoi cell.", "charges_tried": ["0", "−1", "−2"], "site": "3 of 6", "place_angstrom": [11.64, 7.61, 2.38], "bonds_of_the_Nb_that_was_there_in_r2scan": "O at 1.79, O at 1.93, O at 1.97, O at 2.00, O at 2.07, O at 2.35 Å", "the_host_cells_atoms_by_number_of_bonds_in_r2scan": {"Nb": {"5": 15, "6": 15}, "O": {"1": 1, "2": 58, "3": 16}}, "structure_before_relaxing_made_from_the_r2scan_host": {"lattice_angstrom": [[11.75, 0.633, -0.668], [0.645, 11.845, -0.125], [-0.666, -0.126, 11.288]], "positions_angstrom": {"Nb1": [1.03, 0.92, 2.02], "Nb2": [6.25, 6.37, 5.54], "Nb3": [9.47, 6.59, 7.51], "Nb4": [0.09, 5.66, 10.86], "Nb5": [8.67, 11.7, 2.58], "Nb6": [3.38, 1.25, 7.48], "Nb7": [7.67, 9.99, 5.07], "Nb8": [6.0, 10.78, 8.37], "Nb9": [1.45, 8.86, 9.73], "Nb10": [4.15, 7.57, 7.63], "Nb11": [0.58, 3.43, 3.97], "Nb12": [4.41, 10.89, 3.3], "Nb13": [10.33, 3.9, 0.17], "Nb14": [7.87, 1.0, 9.8], "Nb15": [3.02, 8.23, 1.45], "Nb16": [5.35, 5.57, 0.38], "Nb17": [8.55, 8.78, 1.17], "Nb18": [7.04, 7.08, 9.2], "Nb19": [11.42, 10.81, 0.43], "Nb20": [7.35, 1.25, 6.17], "Nb21": [3.65, 2.7, 1.83], "Nb22": [4.13, 3.24, 5.2], "Nb23": [2.99, 4.23, 8.83], "Nb24": [9.48, 4.25, 5.51], "Nb25": [8.15, 5.89, 2.36], "Nb26": [5.71, 0.15, 0.56], "Nb27": [2.42, 10.56, 6.39], "Nb28": [11.21, 9.23, 5.81], "Nb29": [0.96, 0.78, 9.57], "O30": [3.59, 1.39, 5.61], "O31": [8.13, 5.75, 6.13], "O32": [9.82, 11.8, 10.52], "O33": [11.18, 2.21, 0.68], "O34": [1.4, 8.02, 2.43], "O35": [2.39, 2.18, 9.06], "O36": [2.99, 0.69, 2.69], "O37": [10.12, 4.75, 7.2], "O38": [0.55, 10.19, 6.32], "O39": [8.37, 9.8, 3.23], "O40": [4.38, 6.92, 1.26], "O41": [5.96, 10.76, 4.26], "O42": [0.61, 1.54, 3.81], "O43": [8.98, 5.08, 0.81], "O44": [5.41, 10.92, 1.61], "O45": [3.13, 9.54, 0.25], "O46": [1.53, 0.48, 7.44], "O47": [7.92, 1.45, 7.94], "O48": [4.5, 1.59, 0.55], "O49": [10.93, 4.51, 10.37], "O50": [11.27, 4.06, 4.86], "O51": [7.1, 8.36, 5.47], "O52": [9.52, 9.92, 5.86], "O53": [7.16, 11.25, 6.5], "O54": [5.01, 0.95, 8.31], "O55": [6.58, 4.9, 1.52], "O56": [6.75, 6.25, 3.79], "O57": [10.7, 7.01, 9.0], "O58": [3.63, 3.28, 7.21], "O59": [3.09, 8.11, 9.21], "O60": [2.89, 8.8, 6.75], "O61": [5.62, 6.55, 10.44], "O62": [-0.64, 1.27, 9.3], "O63": [8.01, 10.63, 0.9], "O64": [1.81, 2.95, 2.11], "O65": [8.24, 7.96, 7.9], "O66": [11.47, 8.71, 4.04], "O67": [10.56, 7.38, 6.26], "O68": [1.22, 10.91, 1.94], "O69": [9.6, 7.29, 2.31], "O70": [5.97, 2.27, 5.8], "O71": [6.38, 1.14, 10.79], "O72": [8.73, 2.6, 5.62], "O73": [1.8, 1.0, 0.18], "O74": [5.57, 8.88, 8.31], "O75": [5.22, 10.97, 10.11], "O76": [4.25, 11.04, 7.22], "O77": [11.06, 4.28, 2.01], "O78": [1.36, 7.1, 11.11], "O79": [8.55, 2.7, 10.36], "O80": [10.53, 9.32, 1.21], "O81": [6.77, 1.03, 2.1], "O82": [4.68, 2.9, 3.36], "O83": [1.67, 10.66, 9.24], "O84": [4.66, 7.4, 5.75], "O85": [0.39, 8.4, 8.26], "O86": [2.94, 10.87, 4.67], "O87": [5.23, 4.76, 5.5], "O88": [3.89, 9.15, 2.89], "O89": [11.77, 6.78, 0.6], "O90": [7.25, 7.58, 1.66], "O91": [7.82, 8.21, 10.68], "O92": [10.33, 11.96, 1.94], "O93": [0.59, 5.56, 3.88], "O94": [3.26, 5.87, 7.88], "O95": [4.34, 4.32, 10.01], "O96": [5.9, 6.48, 7.7], "O97": [8.22, 5.74, 9.12], "O98": [8.58, 12.06, 4.48], "O99": [3.9, 4.32, 1.0], "O100": [2.45, 3.8, 4.68], "O101": [8.96, 4.92, 3.73], "O102": [1.45, 4.71, 9.76], "O103": [7.69, 11.03, 9.02], "O104": [-0.15, 9.23, 11.01], "Al105": [11.64, 7.61, 2.38]}}, "gap_in_hse06_ev": 4.45, "gap_in_r2scan_ev": 3.34, "levels": [{"charges": "0/−1", "above_valence_edge_in_hse06_ev": 2.43, "below_conduction_edge_in_hse06_ev": 2.02, "above_valence_edge_in_r2scan_ev": 1.4, "notes_on_hse06": ["Here the spin changes on the atoms beside the Al, and hardly on the Al itself."]}, {"charges": "−1/−2", "above_valence_edge_in_hse06_ev": 1.34, "below_conduction_edge_in_hse06_ev": 3.11, "above_valence_edge_in_r2scan_ev": 0.58, "notes_on_hse06": ["Here the spin changes on the atoms beside the Al, and hardly on the Al itself."]}, {"charges": "0/−2", "above_valence_edge_in_hse06_ev": 1.88, "below_conduction_edge_in_hse06_ev": 2.57, "above_valence_edge_in_r2scan_ev": 0.99}], "vertical_levels": [{"from_charge": "−1", "to_charge": "−2", "above_valence_edge_in_hse06_ev": 3.6, "below_conduction_edge_in_hse06_ev": 0.85}], "states_in_hse06": [{"charge": "0", "unpaired_electrons": 0, "carriers": "on or beside the defect", "lowest_of_the_charges_tried_at_fermi_levels": "below 1.88 eV", "formation_energy_in_r2scan_ev": 3.32, "bonds_of_the_added_Al": "O at 1.87, O at 1.88, O at 1.91, O at 1.96, O at 1.96, O at 2.00 Å", "new_bonds_between_anions": ["O77–O93 at 1.45 Å"], "other_minima": [{"uncorrected_energy_over_this_in_hse06_ev": 1.05, "unpaired_electrons": 2, "carriers": "some trapped elsewhere in the film"}], "unpaired_electrons_tried_in_either_method": [0, 2], "starts": {"HSE06": 3, "r²SCAN": 22}, "largest_force_ev_per_angstrom": 0.027, "relaxed_positions_of_atoms_that_moved_over_0.15_angstrom": {"Nb11": [0.76, 3.47, 4.16], "Nb13": [10.23, 3.84, -0.07], "Nb14": [7.84, 0.85, 9.74], "Nb15": [2.88, 8.19, 1.41], "Nb22": [4.2, 3.27, 5.34], "Nb28": [11.24, 9.13, 5.6], "O33": [11.09, 2.55, 0.91], "O38": [0.62, 10.09, 6.16], "O43": [9.09, 4.89, 0.96], "O52": [9.57, 9.85, 5.66], "O62": [-0.68, 1.27, 9.14], "O66": [11.48, 8.52, 3.92], "O68": [1.11, 11.08, 1.89], "O73": [1.57, 1.13, 0.17], "O77": [11.42, 5.01, 2.24], "O79": [8.55, 2.67, 10.12], "O82": [4.64, 2.83, 3.5], "O83": [1.56, 10.69, 9.33], "O89": [11.66, 6.98, 0.48], "O93": [0.42, 5.47, 3.52], "O99": [4.07, 4.28, 1.14], "O100": [2.5, 3.94, 4.86], "Al105": [11.49, 7.79, 2.16]}}, {"charge": "−1", "unpaired_electrons": 1, "carriers": "on or beside the defect", "formation_energy_in_r2scan_ev": 4.72, "correction_included_in_hse06_ev": 0.2, "bonds_of_the_added_Al": "O at 1.87, O at 1.89, O at 1.91, O at 1.92, O at 1.97, O at 2.02 Å", "atoms_with_most_spin": [{"atom": "O93", "spin": 0.83, "from_the_added_atom_angstrom": 1.9, "bonds": "Al at 1.91, Nb at 2.08 Å"}, {"atom": "O77", "spin": 0.18, "from_the_added_atom_angstrom": 3.4, "bonds": "Nb at 1.81, Nb at 2.08 Å"}], "unpaired_electrons_tried_in_either_method": [1], "starts": {"HSE06": 3, "r²SCAN": 12}, "largest_force_ev_per_angstrom": 0.045, "relaxed_positions_of_atoms_that_moved_over_0.15_angstrom": {"Nb28": [11.24, 9.15, 5.63], "O38": [0.62, 10.1, 6.19], "O52": [9.57, 9.88, 5.7], "O66": [11.47, 8.56, 3.95], "O77": [11.17, 4.41, 1.97], "O89": [11.69, 6.91, 0.53], "O93": [0.47, 5.56, 3.64], "O99": [4.03, 4.23, 1.08], "Al105": [11.51, 7.78, 2.19]}}, {"charge": "−2", "unpaired_electrons": 0, "lowest_of_the_charges_tried_at_fermi_levels": "above 1.88 eV", "formation_energy_in_r2scan_ev": 5.3, "correction_included_in_hse06_ev": 0.42, "bonds_of_the_added_Al": "O at 1.85, O at 1.87, O at 1.91, O at 1.95, O at 2.00, O at 2.02 Å", "unpaired_electrons_tried_in_either_method": [0, 2], "starts": {"HSE06": 2, "r²SCAN": 10}, "largest_force_ev_per_angstrom": 0.021, "relaxed_positions_of_atoms_that_moved_over_0.15_angstrom": {"Nb1": [0.94, 1.0, 2.34], "Nb11": [0.54, 3.88, 3.9], "Nb21": [3.46, 2.59, 1.66], "Nb29": [1.09, 0.85, 9.79], "O40": [4.24, 6.79, 1.31], "O42": [0.45, 1.52, 3.94], "O48": [4.65, 1.55, 0.57], "O50": [11.22, 4.24, 4.81], "O62": [-0.5, 1.33, 9.49], "O64": [1.73, 3.01, 2.36], "O73": [2.05, 1.43, 0.34], "O82": [4.4, 2.84, 3.28], "O83": [1.69, 10.76, 9.51], "O93": [0.54, 5.66, 3.73], "O99": [3.83, 4.19, 0.91], "Al105": [11.54, 7.78, 2.24]}}], "notes_on_the_results": {"warnings": ["A later check found that this learned potential's quench tends to leave Nb₂O₅ too open. We haven't tested how that affects the defects."]}}